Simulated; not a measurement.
{"formula": "NiPt0.75Fe0.25", "space_group": "P4/mmm", "property": "random alloy", "of": {"alloy": "NiPt1-xFex", "x": 0.25}, "method": {"name": "r²SCAN on a special quasirandom cell of 64 atoms, at 0 K and without the entropy of mixing", "program": "The DFT code, and icet 4.0 for the arrangement", "known_error": "We have no test on such alloys, and in our tests on eight alloys of two metals, the mixing energy missed the measured or fitted one by 17 meV per atom on average, and by 48 in Cu–Au."}, "notes": ["The cell's spins were started in the ferromagnetic order that was found for NiPt, but any on Fe as they lie in FeNi. No other start was tried, so a lower state may exist, and a real alloy's spins may be disordered. The mixing energy is taken from each end member's own lowest state, which for FeNi is ferromagnetic.", "In our tests on metals, r²SCAN made strong magnets' moments 14% too large on average, and gave moments to many that have no magnetic order, which can also shift a mixing energy.", "Spin–orbit coupling is left out, though it is strong on Pt, and can change or remove the moments, and with them the order and any gap.", "The distances are means over each shared site's 12 nearest atoms.", "r²SCAN puts the magnetic metals Cr, Fe and Co too low in energy beside many of their compounds, so one that has been made can seem unstable, most of all where that element is among its competing phases. In our tests, the formation energies of CoSb, Co₂P, Zr₂Co, HfCo₂, FeGe, FeSi and Cr₃Si lay about 0.1 to 0.2 eV per atom above measured ones, but those of Pt's alloys with Cr or Fe (CrPt₃, FePt, FePt₃ and Fe₃Pt) lay about as far below."], "caution": "Some of these results are doubtful; see the notes after them.", "values": {"mixing_energy_meV_per_atom": -29.0, "interaction_parameter_eV_per_shared_site": -0.309, "formation_energy_eV_per_atom": -0.154, "net_spin_moment_μB_per_atom": 0.94, "mean_sizes_of_spin_moments_in_atomic_spheres_μB": {"Ni": 0.91, "Pt": 0.34, "Fe": 3.28}, "density_g_per_cm3": 14.29, "volume_Å3_per_atom": 12.72, "volume_above_vegards_law_percent": 0.9, "mean_nearest_neighbour_distances_Å": {"Ni–Pt": 2.61, "Ni–Fe": 2.57, "Pt–Pt": 2.7, "Pt–Fe": 2.6, "Fe–Fe": 2.68}}, "structure": {"cell": {"a": 2.661, "c": 3.595}, "sites": [["Ni", "1a", 0, 0, 0], [{"Pt": 0.75, "Fe": 0.25}, "1d", 0.5, 0.5, 0.5]], "relaxed_in": "r²SCAN", "starting_structure": "one between the relaxed NiPt and FeNi, both begun in the structure of NiPt, which is a calculated one from the Materials Project"}, "ground_state": {"method": "r²SCAN", "program": "dft", "energy_above_hull_meV_per_atom": 43}, "notes_on_the_results": {"notes": ["Those differ slightly, which adds to the error of any difference between the runs, and can by itself fail a check.", "Among measured and predicted phases the hull is of Ni3Pt (Pm-3m) and FeNiPt2 (P4/mmm), and lies 72 meV per atom below the end members in this structure, from which the mixing energy is taken.", "The mixing energy takes the end members on the cell's own k-points, and would be −28.7 meV per atom with them on their usual meshes. In our tests on small cells of metals, the k-points left errors of up to 4 meV per atom in the mixing energy.", "The structure is the supercell's average, in NiPt's symmetry, and the atoms lie up to 0.16 Å from its sites. A learned potential took the relaxation's first steps, and DFT finished it.", "The formation energy is relative to ferromagnetic fcc Ni, fcc Pt and ferromagnetic bcc Fe."]}, "run_times": {"this_property": ["r²SCAN single point, 14 runs: from 4 s (2 atoms, 2,592 k-points, light settings) to 17 s (8 atoms, 648 k-points, spin-polarised, light settings) on 4 vCPUs, summing to 2.7 min.", "r²SCAN relaxation, 5 runs (spin-polarised): from 12 s (2 atoms, 3,380 k-points, 5 steps) to 37 s (2 atoms, 7,514 k-points, 5 steps) on 4 vCPUs, summing to 2.1 min.", "r²SCAN relaxation (4 atoms, 3,888 k-points, spin-polarised, 7 steps): 27 s on 16 vCPUs (AMD EPYC).", "r²SCAN single point, 2 runs (spin-polarised, light settings): 7 s (2 atoms, 2,592 k-points) and 12 s (4 atoms, 1,694 k-points) on 4 vCPUs (AMD EPYC).", "r²SCAN single point with band energies (2 atoms, 7,776 k-points, bands at 648 k-points, spin-polarised): 42 s on 4 vCPUs (AMD EPYC 7R43).", "r²SCAN single point with density of states (2 atoms, 5,324 k-points, spin-polarised): 25 s on 4 vCPUs (Intel Xeon Platinum 8488C).", "r²SCAN+SOC single point with density of states (2 atoms, 5,324 k-points): 13 s on one H100 GPU.", "The learned potential PET-OMat, first guess at the structure, which DFT may not use (2 atoms): 10 s on 4 vCPUs (AMD EPYC).", "r²SCAN single point, 18 runs: from 5 s (2 atoms, 392 k-points, spin-polarised) to 68 s (2 atoms, 3,840 k-points, spin-polarised) on 4 vCPUs (AMD EPYC), summing to 4.5 min.", "r²SCAN single point, 5 runs (spin-polarised): from 6 s (8 atoms, 896 k-points, light settings) to 16 min (64 atoms, 120 k-points) on 16 vCPUs (AMD EPYC), summing to 17 min.", "r²SCAN relaxation (2 atoms, 3,920 k-points, spin-polarised, 7 steps): 20 s on 4 vCPUs (AMD EPYC).", "r²SCAN relaxation, 5 runs (spin-polarised): from 15 s (2 atoms, 8,788 k-points, 6 steps) to 9.7 min (64 atoms, 48 k-points, 4 steps) on 16 vCPUs (AMD EPYC), summing to 11 min.", "r²SCAN relaxation, with its SCF unconverged (4 atoms, 864 k-points, spin-polarised, 3 steps): 2.4 min on 4 vCPUs (AMD EPYC).", "r²SCAN relaxation (4 atoms, 864 k-points, spin-polarised, 15 steps): 3.8 min on 16 vCPUs (AMD EPYC).", "r²SCAN relaxation (4 atoms, 784 k-points, spin-polarised, 4 steps): 58 s on 4 vCPUs (AMD EPYC).", "r²SCAN single point with band energies (2 atoms, 8,788 k-points, bands at 748 k-points, spin-polarised): 27 s on 4 vCPUs (AMD EPYC).", "The learned potential PET-OMat, relaxations of the shaken end members, with the choice of their supercell (64 atoms): 29 s on 4 vCPUs (AMD EPYC).", "icet and the learned potential PET-OMat, search for a special quasirandom structure, and its relaxation to start DFT from (64 atoms): 39 s on 4 vCPUs (AMD EPYC).", "Together these used 9.8 vCPU-hours and 13 s of an H100.", "Of these, the runs added for a random alloy's supercell (methods run: r²SCAN, a learned potential) used 9.8 vCPU-hours.", "A calculation may also rest on runs that weren't added for it.", "Its runs, timed or not, include those on its pure end members."]}}